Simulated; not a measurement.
{"formula": "BaSrAg2P2", "space_group": "P-3m1", "property": "dielectric response", "method": {"name": "r²SCAN perturbation theory for the field, and r²SCAN+rVV10 finite displacements for the vibrations, at 0 K", "program": "dft"}, "notes": ["In our tests on crystals that have gaps under 1.5 eV and no Pb or Bi, the electronic permittivity was up to 40% off.", "The indices and the reflectance, at normal incidence, hold well below the gap and above the vibrations, and the polarisability is by Clausius and Mossotti's relation. A single permittivity is a mean over directions, and the single index and the reflectance follow from the mean electronic permittivity. The principal indices are listed lowest first, and the birefringence is their spread.", "Tensors have x along a and y in the plane of a and b, and a Born tensor is that of the atom at its site's listed position, with a row for each direction of the field.", "The listed frequencies are harmonic, at Γ and transverse, with each degenerate set given once. Stability away from Γ wasn't calculated."], "caution": "Some of these results are doubtful; see the notes after them.", "structure": {"cell": {"a": 4.438, "c": 8.542}, "sites": [["Ba", "1a", 0, 0, 0], ["Sr", "1b", 0, 0, 0.5], ["Ag", "2d", "1/3", "2/3", 0.2653], ["P", "2d", "1/3", "2/3", 0.7391]], "relaxed_in": "r²SCAN+rVV10", "starting_structure": "a calculated one from the Open Quantum Materials Database"}, "values": {"static_permittivity": 21.3, "electronic_permittivity": 10.9, "ionic_permittivity": 10.4, "refractive_index": 3.3, "principal_refractive_indices": [2.857, 3.504, 3.504], "birefringence": 0.646, "reflectance_below_the_gap": 0.286, "electronic_polarisability_Å3_per_formula_unit": 26.7, "static_permittivity_tensor": [[19.7, 0, 0], [0, 19.7, 0], [0, 0, 24.4]], "electronic_permittivity_tensor": [[12.3, 0, 0], [0, 12.3, 0], [0, 0, 8.16]], "born_charges_e": [{"site": "Ba", "mean": 2.74, "tensor": [[2.45, 0, 0], [0, 2.45, 0], [0, 0, 3.33]]}, {"site": "Sr", "mean": 2.48, "tensor": [[2.35, 0, 0], [0, 2.35, 0], [0, 0, 2.73]]}, {"site": "Ag", "mean": 0.6, "tensor": [[0.95, 0, 0], [0, 0.95, 0], [0, 0, -0.09]]}, {"site": "P", "mean": -3.21, "tensor": [[-3.35, 0, 0], [0, -3.35, 0], [0, 0, -2.94]]}], "infrared_active_frequencies_cm-1": [80, 103, 116, 125, 158, 227], "permittivity_that_each_adds": [0.32, 1.57, 1.36, 3.24, 0.59, 3.29], "other_optical_frequencies_cm-1": [78, 87, 183, 237], "highest_polar_longitudinal_frequency_cm-1": 271}, "ground_state": {"method": "r²SCAN+rVV10", "program": "dft", "energy_above_hull_meV_per_atom": 0, "magnetic_order": "none"}, "notes_on_the_results": {"notes": ["The least direct gap is only 0.74 eV in r²SCAN+rVV10, whose gaps are usually too narrow, so the electronic permittivity and the figures that grow with it may be too large. In our tests r²SCAN's ε∞ was 7% above measurement in GaAs, but 29% in Cu₂O, whose band edge has d states.", "Of the 10.4 that the ions add to the mean permittivity, 3.29 comes from the vibration at 227 cm⁻¹ (kinetic energy 85% P and 14% Ag), 3.24 from that at 125 cm⁻¹ (55% Ba, 32% P and 12% Ag) and 1.57 from that at 103 cm⁻¹ (47% P and 44% Ag). The lowest vibration that adds 0.1 or more is at 80 cm⁻¹ (67% Ba and 24% Sr), and adds 0.32. The polar vibrations' mean frequency, weighted by what each adds and taken over inverse squares, is 132 cm⁻¹.", "The lowest optical vibration's kinetic energy is 87% Ag and 13% P, and the highest one's 87% P and 13% Ag.", "The structure's symmetry forbids piezoelectricity.", "The remaining notes are on the crystal's structure and ground state.", "In r²SCAN+rVV10, a gap as narrow as this crystal's is often half the real one, or less."], "on_the_method": {"known_error": "In our tests against measurements, in r²SCAN, electronic permittivities over 5, in transition metals' compounds, were typically 16% too high (12 crystals), and static ones from 20 to 40 were 16% off (20, mostly measured at room temperature)."}}, "run_times": {"this_property": ["r²SCAN+rVV10 finite-difference Γ-point phonons with their ground state (6 atoms, 375 k-points): 21 s on 16 vCPUs (AMD EPYC).", "r²SCAN DFPT permittivity and Born charges with their ground state (6 atoms, 375 k-points, further k-points of its own for the field's response): 32 s on 16 vCPUs (AMD EPYC).", "Together these used 14 vCPU-minutes."]}}